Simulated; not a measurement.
{"conductor": "PtAl (B20)", "space_group": "P2_13 (198)", "shape": "a free-standing (100) film with both faces ending in Al and Pt that, as cut, lies 0.92 Å above the next layer, of Al and Pt", "atoms_in_the_bare_cut's_repeat": "Al2Pt2", "nominal_thickness_nm_at_r²SCAN's_lattice": 0.24, "series": ["The (100) films of PtAl (B20) with both faces ending in Al and Pt that, as cut, lies 0.92 Å above the next layer, of Al and Pt"], "about": "The ballistic conductance counts the channels that are open along the current, with the atoms at rest. It's the most that this perfect periodic structure could pass, with ideal contacts, and isn't a resistivity: a real line conducts far less once it's longer than a mean free path, and roughness can scatter its surface's states most.", "method": "Plane-wave PAW DFT in VASP, in r²SCAN, PBEsol, RPBE and PBEsol+SOC, at 450 eV, with the datasets Al and Pt, about 15 Å of vacuum and no dipole correction. The structure is r²SCAN's, and in PBEsol and RPBE it's scaled evenly to that method's own bulk volume, without being relaxed again. PBEsol+SOC adds spin–orbit coupling to PBEsol's converged potential, without further self-consistency. The self-consistent run, which gives the work function, has a Gaussian smearing of 0.06 eV, and k-points that span 60 Å or more. In its fixed potential we took the bands and their slopes at 372 k-points in r²SCAN, on a mesh that is 2 times as fine near the Fermi level. Our own script then continued each level linearly across its cell of that mesh, found the chemical potential at 300 K, and averaged the number of open channels over the electrons' energies. The bulk's values are calculated likewise, along the same direction. The nominal thickness is that of a layer that holds the conductor's atoms at the bulk's mean volume for an atom. The excess energy is at 0 K, over as much of the bulk crystal as its atoms make. 1 fΩ m² is 10⁻¹⁵ Ω m², and one quantum is 77.5 µS.", "structure_found_by": "It's a flat cut through the crystal. It keeps r²SCAN's bulk lattice along its plane, in the shortest repeat. PBEsol relaxed all its atoms, both as cut and from a shaken start with no symmetry. The shaken one ended no lower, to within 4 meV, so r²SCAN then relaxed the other. Longer repeats and other packings weren't searched, so it needn't be the lowest form, and a real film might reconstruct or break up. r²SCAN's relaxation has 0.1 eV of smearing, and k-points that span 40 Å or more. With those it also tried a start with parallel moments and one with mixed signs. No moment of 0.1 μB stayed that lowers the cell by 3 meV, so the final runs start with no spin.", "tests": "Our sums gave free electrons' exact conductance within 1% in one, two and three dimensions, but they can miscount at a node or a small gap, usually upwards, unless the mesh there is very fine. Several metals' bulk conductances are within about 1% of those that a second code, our DFT code, gave by another method, and CoSi's and CuAl2's within 3%. A finer mesh moved most tested bulks' by at most about 1%. In seven films, of Cu, Ru, Mo, NiAl, MoP, CoSi and NbAs, a cutoff of 600 eV, 5 Å more vacuum, denser k-points or a finer mesh for the bands moved r²SCAN's conductance by at most 1.1%, its excess energy by 0.4% and its work function by 0.03 eV (0.7%). ", "lab_check": "The conductance hasn't been checked against measurements. The work functions missed our check, on 24 clean faces of ten elements, in films of 1.5 nm or more, against Derry, Kern and Worth's recommended values (as arXiv:1902.07811 quotes them). On average r²SCAN's were 0.28 eV (5.9%) off, PBEsol's 0.20 eV (4.2%) and RPBE's 0.41 eV (8.7%), mostly too low, where our mark was 5%. Their changes between faces were 38 to 43% off, against a mark of 35%, though about 89% had the right sign.", "results": {"r²SCAN": {"ballistic_conductance_along": {"[010]": {"in_quanta_of_2e2_over_h_per_nm_of_width": 4.03, "per_area_of_the_cross_section_per_fOhm_m2": 1.28, "the_bulk's_per_fOhm_m2": 0.202, "over_the_bulk's": 6.34, "quanta_with_the_chemical_potential_shifted_by_eV": {"-0.2": 4.04, "-0.1": 4.14, "+0.1": 3.46, "+0.2": 3.34}, "conductivity_over_the_bulk's_if_all_states_had_one_lifetime": 10.2}, "[001]": {"in_quanta_of_2e2_over_h_per_nm_of_width": 4.09, "per_area_of_the_cross_section_per_fOhm_m2": 1.3, "the_bulk's_per_fOhm_m2": 0.202, "over_the_bulk's": 6.42, "quanta_with_the_chemical_potential_shifted_by_eV": {"-0.2": 3.94, "-0.1": 4.01, "+0.1": 4.13, "+0.2": 4.17}, "conductivity_over_the_bulk's_if_all_states_had_one_lifetime": 12.3}}, "density_of_states_at_the_chemical_potential_per_eV_and_atom_of_the_conductor": 0.429, "the_bulk's_density_of_states": 0.136, "work_function_eV": 4.99, "excess_energy_eV_per_atom": 1.014, "excess_energy_per_nominal_surface_J_m2": 1.37}, "PBEsol": {"lengths_scaled_by": 0.9981, "ballistic_conductance_along": {"[010]": {"in_quanta_of_2e2_over_h_per_nm_of_width": 4.21, "per_area_of_the_cross_section_per_fOhm_m2": 1.34, "the_bulk's_per_fOhm_m2": 0.209, "over_the_bulk's": 6.42, "quanta_with_the_chemical_potential_shifted_by_eV": {"-0.2": 4.08, "-0.1": 4.2, "+0.1": 3.69, "+0.2": 3.46}, "conductivity_over_the_bulk's_if_all_states_had_one_lifetime": 10.8}, "[001]": {"in_quanta_of_2e2_over_h_per_nm_of_width": 4.13, "per_area_of_the_cross_section_per_fOhm_m2": 1.31, "the_bulk's_per_fOhm_m2": 0.209, "over_the_bulk's": 6.29, "quanta_with_the_chemical_potential_shifted_by_eV": {"-0.2": 3.99, "-0.1": 4.06, "+0.1": 4.18, "+0.2": 4.22}, "conductivity_over_the_bulk's_if_all_states_had_one_lifetime": 12.1}}, "density_of_states_at_the_chemical_potential_per_eV_and_atom_of_the_conductor": 0.447, "the_bulk's_density_of_states": 0.149, "work_function_eV": 5.05, "excess_energy_eV_per_atom": 1.099, "excess_energy_per_nominal_surface_J_m2": 1.49}, "RPBE": {"lengths_scaled_by": 1.0133, "ballistic_conductance_along": {"[010]": {"in_quanta_of_2e2_over_h_per_nm_of_width": 4.08, "per_area_of_the_cross_section_per_fOhm_m2": 1.28, "the_bulk's_per_fOhm_m2": 0.232, "over_the_bulk's": 5.52, "quanta_with_the_chemical_potential_shifted_by_eV": {"-0.2": 3.96, "-0.1": 4.09, "+0.1": 3.53, "+0.2": 3.36}, "conductivity_over_the_bulk's_if_all_states_had_one_lifetime": 9.3}, "[001]": {"in_quanta_of_2e2_over_h_per_nm_of_width": 4.01, "per_area_of_the_cross_section_per_fOhm_m2": 1.26, "the_bulk's_per_fOhm_m2": 0.232, "over_the_bulk's": 5.42, "quanta_with_the_chemical_potential_shifted_by_eV": {"-0.2": 3.84, "-0.1": 3.93, "+0.1": 4.06, "+0.2": 4.11}, "conductivity_over_the_bulk's_if_all_states_had_one_lifetime": 10.5}}, "density_of_states_at_the_chemical_potential_per_eV_and_atom_of_the_conductor": 0.463, "the_bulk's_density_of_states": 0.185, "work_function_eV": 4.8, "excess_energy_eV_per_atom": 0.813, "excess_energy_per_nominal_surface_J_m2": 1.07}, "PBEsol+SOC": {"lengths_scaled_by": 0.9981, "ballistic_conductance_along": {"[010]": {"in_quanta_of_2e2_over_h_per_nm_of_width": 3.96, "per_area_of_the_cross_section_per_fOhm_m2": 1.26, "the_bulk's_per_fOhm_m2": 0.198, "over_the_bulk's": 6.38, "quanta_with_the_chemical_potential_shifted_by_eV": {"-0.2": 3.79, "-0.1": 4.01, "+0.1": 3.3, "+0.2": 3.21}, "conductivity_over_the_bulk's_if_all_states_had_one_lifetime": 10.8}, "[001]": {"in_quanta_of_2e2_over_h_per_nm_of_width": 4.02, "per_area_of_the_cross_section_per_fOhm_m2": 1.28, "the_bulk's_per_fOhm_m2": 0.198, "over_the_bulk's": 6.47, "quanta_with_the_chemical_potential_shifted_by_eV": {"-0.2": 3.85, "-0.1": 3.93, "+0.1": 4.04, "+0.2": 4.08}, "conductivity_over_the_bulk's_if_all_states_had_one_lifetime": 13.1}}, "density_of_states_at_the_chemical_potential_per_eV_and_atom_of_the_conductor": 0.466, "the_bulk's_density_of_states": 0.167}}, "agreement_on_the_conductance_per_area": {"[010]": {"range_across_methods_as_percent_of_their_mean": 6, "it_is": "above the bulk's in every method"}, "[001]": {"range_across_methods_as_percent_of_their_mean": 4, "it_is": "above the bulk's in every method"}}, "inside_the_film": {"about": "In r²SCAN. The shares of the conductance along [010] weigh each state by its projections on the atoms' spheres, which favour d orbitals.", "layers": 2, "spacings_of_the_top_layers_in_the_bulk_and_here_A": [[0.923, -0.001]], "percent_of_the_conductance_by_layer_from_the_top": [["AlPt", 50.0], ["AlPt", 50.0]]}, "structure_in_r²SCAN": {"repeat_A": [[4.8774, 0.0, 0.0], [0.0, 4.8774, 0.0]], "currents'_directions": {"[010]": [1.0, 0.0, 0.0], "[001]": [0.0, 1.0, 0.0]}, "atoms_A": [["Pt", 6.481, 4.119, 7.95], ["Al", 5.696, 6.558, 7.95], ["Al", 4.058, 4.119, 7.95], ["Pt", 8.151, 6.558, 7.95]]}, "run_times": ["r²SCAN relaxation of a bulk crystal, in VASP, 2 runs (8 atoms): 48 to 188 s each on 16 vCPUs (AMD EPYC).", "r²SCAN bands of a bulk crystal, in VASP (8 atoms): 1,477 s on 32 vCPUs (AMD EPYC).", "PBEsol relaxation of a bulk crystal, in VASP, 2 runs (8 atoms): 23 to 57 s each on 16 vCPUs (AMD EPYC, Intel Xeon).", "PBEsol bands of a bulk crystal, in VASP (8 atoms): 867 s on 32 vCPUs (Intel Xeon).", "RPBE relaxation of a bulk crystal, in VASP, 2 runs (8 atoms): 16 to 48 s each on 16 vCPUs (Intel Xeon).", "RPBE bands of a bulk crystal, in VASP (8 atoms): 452 s on 32 vCPUs (AMD EPYC).", "PBEsol bands with spin–orbit coupling of a bulk crystal, in VASP (8 atoms): 1,218 s on 32 vCPUs (Intel Xeon).", "PBEsol relaxation of a film, in VASP, 2 runs (4 atoms): 142 to 281 s each on 16 vCPUs (AMD EPYC, Intel Xeon).", "r²SCAN relaxation of a film, in VASP (4 atoms): 88 s on 16 vCPUs (Intel Xeon).", "r²SCAN single point of a film, in VASP, 2 runs (4 atoms): 233 to 241 s each on 16 vCPUs (Intel Xeon).", "r²SCAN bands of a film, in VASP (4 atoms): 625 s on 16 vCPUs (AMD EPYC).", "r²SCAN single point of a bulk crystal, in VASP (8 atoms): 227 s on 16 vCPUs (AMD EPYC).", "PBEsol bands of a film, in VASP (4 atoms): 453 s on 16 vCPUs (Intel Xeon).", "PBEsol single point of a bulk crystal, in VASP (8 atoms): 63 s on 16 vCPUs (Intel Xeon).", "RPBE bands of a film, in VASP (4 atoms): 489 s on 16 vCPUs (Intel Xeon).", "RPBE single point of a bulk crystal, in VASP (8 atoms): 135 s on 16 vCPUs (Intel Xeon).", "PBEsol bands with spin–orbit coupling of a film, in VASP (4 atoms): 1,574 s on 16 vCPUs (AMD EPYC)."]}